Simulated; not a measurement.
{"material": "amorphous Si₅₇B₄₃ at 2.171 g/cm³", "nominal_atomic_percent": {"B": 43.0, "Si": 57.0}, "how_its_cells_were_made": "Learned potentials (NEPs) cooled 6 melts of about 100 atoms (starting temperature 2200 to 2500 K) at 5.1 to 20 K/ps, at the stated density. Of several coolings of each, the amorphous one of lowest energy was annealed by the learned potential PET-MAD. The amorphous ones were 6 from NEP89. VASP, in r²SCAN+rVV10 without spin, then relaxed each glass's atoms at 0 K. Springs hindered gas molecules from forming while it was hot. The density is an input. So fast a quench leaves far more dangling bonds than a real film has, and the composition may really crystallise or unmix.", "cell": "Number 4 of 6. One cell's values scatter about the glass's.", "atoms_in_the_cell": {"B": 44, "Si": 58}, "structure": {"method": "A learned potential's quench, last relaxed in r²SCAN+rVV10 by our DFT code.", "cubic_cell_side_angstrom": 11.72, "positions_angstrom": {"B": [[0.88, 3.57, 6.69], [1.91, 9.56, 6.51], [1.15, 10.44, 7.92], [1.85, 7.82, 8.8], [11.06, 3.27, 7.58], [2.13, 2.28, 6.92], [2.46, 2.0, 3.44], [10.46, 3.93, 4.53], [0.37, 4.24, 5.21], [7.68, 4.84, 6.51], [0.54, 4.5, 8.19], [7.2, 1.28, 7.59], [7.9, 4.52, 8.13], [6.64, 9.58, 11.51], [9.37, 0.18, 5.74], [11.42, 1.82, 8.57], [3.98, 10.67, 10.93], [6.52, 8.21, 10.73], [7.77, 8.7, 6.3], [2.26, 3.87, 7.79], [2.36, 7.97, 7.04], [1.43, 3.77, 9.54], [0.24, 5.6, 2.69], [9.99, 8.76, 3.87], [10.36, 4.79, 2.88], [11.34, 3.39, 9.37], [9.93, 7.27, 8.11], [6.6, 6.84, 9.68], [7.49, 11.3, 8.16], [10.2, 3.56, 10.72], [6.61, 1.83, 5.93], [0.37, 1.9, 6.99], [11.01, 5.64, 4.36], [7.15, 9.68, 7.62], [9.5, 7.9, 6.59], [10.05, 7.11, 4.84], [1.2, 9.44, 9.3], [10.66, 8.64, 5.51], [8.79, 0.4, 7.42], [2.51, 9.31, 8.13], [11.63, 3.76, 2.08], [10.36, 3.05, 3.0], [8.37, 1.64, 6.28], [5.06, 9.36, 10.66]], "Si": [[8.13, 6.65, 5.74], [3.36, 6.58, 5.89], [8.47, 7.42, 3.35], [5.29, 4.66, 3.7], [0.18, 6.5, 7.84], [4.51, 0.38, 0.67], [0.61, 7.33, 1.65], [9.97, 0.52, 9.11], [1.4, 0.71, 8.3], [0.43, 2.51, 3.91], [5.95, 8.45, 8.69], [6.56, 11.03, 1.23], [1.62, 5.2, 11.01], [7.73, 10.05, 9.75], [11.67, 2.82, 0.12], [3.02, 6.87, 10.15], [1.93, 10.45, 10.87], [11.3, 8.2, 9.54], [0.78, 0.5, 0.38], [1.4, 5.79, 4.47], [0.71, 7.69, 5.8], [2.0, 10.88, 5.06], [7.86, 0.86, 4.44], [6.92, 3.85, 2.1], [10.04, 10.17, 10.19], [5.04, 3.35, 10.07], [3.0, 1.31, 5.28], [5.98, 3.84, 5.88], [8.86, 2.0, 10.61], [3.56, 3.46, 2.55], [4.11, 4.8, 7.27], [11.65, 10.24, 6.34], [8.52, 6.15, 9.22], [8.73, 5.5, 1.84], [8.52, 0.65, 0.86], [7.2, 2.76, 9.04], [1.78, 10.13, 2.91], [2.93, 8.12, 2.28], [5.05, 2.8, 0.7], [4.94, 5.68, 9.39], [9.55, 5.41, 11.29], [1.74, 4.56, 1.57], [5.64, 11.24, 7.41], [3.35, 8.67, 0.01], [4.64, 7.06, 3.91], [6.41, 10.77, 3.66], [4.16, 10.16, 8.92], [11.27, 9.34, 2.4], [8.99, 9.94, 5.26], [6.65, 8.47, 4.44], [2.46, 0.5, 2.04], [8.57, 2.16, 2.64], [9.37, 3.46, 6.3], [10.49, 10.92, 0.74], [2.92, 2.4, 9.1], [11.35, 0.73, 5.46], [5.22, 0.44, 5.3], [11.54, 6.66, 11.28]]}}, "density": {"method": "It's an input.", "g_per_cm3": 2.17}, "pressure": {"method": "The static pressure at that density, in r²SCAN+rVV10 by our DFT code.", "known_error": "It was within 1.5 GPa of VASP's in 19 films. It depends on the quench, and isn't a prediction of a deposited film's stress.", "gpa": -5.6}, "thermal_conductivity": {"method": "Calculated by the harmonic theory of Allen and Feldman, in r²SCAN+rVV10 without spin, by our plane-wave PAW DFT code. That relaxed the cell's atoms again at its volume, to 0.003 eV/Å, and found its force constants by perturbation theory, at 500 eV and the k-point (¼, ¼, ¼). They were interpolated to 4×4×4 wavevectors. The long-ranged forces of the Born charges are left out in this cell, where the filled and empty levels at that k-point, which may be a defect's, lie within 0.5 eV, and the levels there are smeared by 0.05 eV. A mode's diffusivity sums its couplings to the others by the heat flux, and we gave that sum's delta function a Gaussian's standard deviation of 1.3 meV, which is four spacings of the lower half of the modes. The modes have Bose–Einstein statistics, and the structure is frozen at every temperature. Anharmonicity, the long free paths of sound waves, any electrons' heat and a film's interfaces are left out.", "known_error": "It failed its check, and can read far too low. For 17 films of silicon nitride, silicon and carbon at room temperature, it gave a median 0.7 of the measured value, and 0.4 to 1.0 for eight in ten. It told them apart no better than one constant does. Hydrogenated silicon came out at a third of the measured value, and a bulk diamond-like carbon at under a tenth. Three carbon films read 0.8 to 1.5 at room temperature, and 0.4 to 0.9 at 100 K.", "cautions": ["Some of these results are doubtful; see the notes after them."], "at_300_k_w_per_m_k": 0.741, "along_x_y_and_z_at_300_k_w_per_m_k": [0.693, 0.783, 0.748], "by_temperature_w_per_m_k": {"100 K": 0.414, "150 K": 0.565, "200 K": 0.654, "250 K": 0.707, "300 K": 0.741, "400 K": 0.779, "500 K": 0.798, "600 K": 0.809}, "notes_on_the_results": {"cautions": ["In this cell, some interpolated modes away from Γ are imaginary, and are left out.", "In this cell, halving or doubling the Gaussian changes the value at 100 K by 14%."]}}, "run_times": ["r²SCAN+rVV10 relaxation, perturbation theory and Allen–Feldman sums in our DFT code (102 atoms): 563 s on 16 vCPUs (AMD EPYC)."]}